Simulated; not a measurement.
{"property": "adsorption energy", "adsorbate": "Hf(MeCp)2Me(OMe)", "adsorbate_name": "methoxo(methyl)bis(methylcyclopentadienyl)hafnium", "adsorbate_formula": "C14H20HfO", "surface": "bare TiN(100)", "series": ["Adsorption of compounds of Hf on bare TiN(100), changing the ligands", "Adsorption of Hf(MeCp)2Me(OMe) on the metals, nitrides and oxides that meet in selective deposition, changing the surface"], "definition": "The energy of the slab with one adsorbate, less those of the relaxed clean slab and the free adsorbate, so that a negative one means binding. It has no zero-point, thermal or spin–orbit term.", "method": "Plane-wave PAW DFT, with a dipole correction and Gaussian smearing of 0.2 eV, extrapolated to none. r²SCAN+rVV10 relaxed the slabs at a cutoff of 570 eV with a shifted 2×2 mesh, and their energies are single points with a shifted 3×3 mesh. rev-vdW-DF2 and vdW-DF2 each relaxed the lowest structure and its references again, with no search of its own (so a looser form may be lower in it) and with the slab scaled to its own lattice, at 510 eV (570 for vdW-DF2). The free adsorbate is in a box, at Γ with 0.01 eV of smearing, relaxed from a conformer that the learned potential OrbMol chose. The DFT code's cutoffs are the middle of a smooth edge, and its single points have its search for lower electronic states. The slab's runs have no spin.", "slab": "The slab was cut from the bulk crystal, with 4 atomic layers. The lowest 2 are held at the bulk's places. Its pattern was then repeated in a wider cell. Its cell has 80 Ti and 80 N, and one adsorbate on one side, which is 0.56 per nm².", "search": "The learned potential PET-MAD with D3 and another learned potential proposed poses from 240 starts and 48 further moves. DFT took a few steps in 14 trials, and went on to relax 3. The search was for the whole molecule, and didn't look for its reactions, whose products may lie much lower. A further search with PET-MAD, from 80 more starts, let the molecule's ligands slip on its metal, and DFT's trials include its best whole poses. Starts were put in contact, so a barrier may lie between the gas and a structure here.", "known_errors": "Against 5 measured energies of small molecules on RuO₂, IrO₂ and TiN, r²SCAN+rVV10 failed our check. It missed them by 0.47 eV on average (41% of their mean), mostly binding too strongly. The other methods' errors in the energies were 31% in rev-vdW-DF2, 17% in vdW-DF2 and 36% in RPBE. None of those adsorbates had Hf. Against the RPA on its own structures, on Cu, Ru, Mo and TiN, r²SCAN+rVV10 bound molecules more strongly by 0.42 eV on average (44%, in 38 cases), and atoms and radicals by 0.45 eV (12%, in 17). rev-vdW-DF2 did so by 21% and 13%. In 70 random cases, two searches that were at least as thorough as this one differed by over 0.05 eV in five (by up to 1.2 eV, or about 50%), and in a sixth only one of them found a minimum with the molecule whole. So a lower structure is missed in a few per cent or more. In 25 cases, 1.3 to 2 times the area moved the energy by 0.02 eV on average (1%), and 0.19 at most. On ten metallic faces two more held layers moved CO's and O's energies by 0.06 eV on average (2%), and by 0.13 at most. ", "adsorption_energy_eV": {"r²SCAN+rVV10": -1.41, "rev-vdW-DF2": -1.06, "vdW-DF2": -0.86}, "agreement": "The 3 functionals agree on the sign. They span 0.55 eV, or 39% of r²SCAN+rVV10's value.", "log10_of_the_desorption_rate_per_s": {"about": "Only an estimate, which takes the binding energy for the barrier. Its prefactor of 1e16 per second is assumed, and could be off by two or three powers of ten. Each 0.1 eV of error in the energy is about another, and r²SCAN+rVV10 mostly binds too strongly, so the true rate is probably higher, and may lie outside the range. A reaction may come first.", "150 °C": {"r²SCAN+rVV10": -1, "range_over_the_functionals": [-1, 6]}, "300 °C": {"r²SCAN+rVV10": 4, "range_over_the_functionals": [4, 8]}}, "in_r²SCAN+rVV10": {"geometry": {"about": "A bond here is a distance within 0.4 Å of the sum of two covalent radii, or 0.3 Å with H.", "binding": "Its O is bonded to 1 Ti of the surface.", "bonds_to_the_surface": {"adsorbate O (which had bonds to 1 C and 1 Hf) to surface Ti (which had 5 N among its neighbours)": {"ang": [2.41], "bond_index_ICOBI": [0.2]}}, "height_of_its_lowest_O_over_the_outermost_N_and_Ti_ang": 2.43, "its_most_changed_bonds_free_and_adsorbed_ang": {"Hf–O": [[1.931, 2.042]], "Hf–C": [[2.53, 2.494], [2.555, 2.582], [2.257, 2.232], [2.555, 2.574]], "C–O": [[1.388, 1.419]]}, "angles_free_and_adsorbed_deg": {"at its bonded O": [[156.0], [116.8]]}, "largest_move_in_the_slab_but_for_H_ang": {"Ti": 0.12}, "shortest_distance_to_its_periodic_images_ang": 6.15}, "parts_of_the_energy_eV": {"straining_the_slab": 0.13, "straining_the_adsorbate": 0.39, "between_its_periodic_images_without_the_slab": -0.01, "joining_the_two_in_those_shapes": -1.92}, "rVV10's_term_within_the_whole_eV": -0.95, "bader_charges_e": {"net_on_the_adsorbate's_atoms": -0.13, "at_its_closest_bonds_before_and_after": {"adsorbate O (which had bonds to 1 C and 1 Hf)": [-1.24, -1.23], "surface Ti (which had 5 N among its neighbours)": [1.84, 1.9]}}, "dipole_of_the_free_adsorbate_debye": 1.68, "work_function_clean_and_covered_eV": [2.79, 2.09], "d_band_centre_of_the_clean_site_from_the_fermi_level_eV": {"Ti": 0.83}, "other_relaxed_structures": [{"binding": "Its H is near enough to the surface's Ti for a long or partial bond.", "closest_bonds": ["adsorbate H (which had bonds to 1 C) to surface Ti (which had 5 N among its neighbours), 2.30 Å"], "energy_from_the_same_zero_eV": -1.19}], "structure": {"about": "In Å, from the slab's nearest atom, with z along the outward normal.", "cell_ang": [[13.359, 0.0, 0.0], [0.0, 13.359, 0.0], [0.0, 0.0, 30.0]], "adsorbate": ["Hf 1.79 0.71 3.97", "C 3.35 -0.58 5.41", "C 3.65 -1.06 4.10", "C 4.95 -0.96 3.38", "C 2.49 -1.71 3.63", "C 1.51 -1.70 4.65", "C 2.04 -1.01 5.75", "H 4.04 -0.05 6.05", "H 4.83 -0.49 2.40", "H 5.38 -1.95 3.22", "H 5.68 -0.37 3.94", "H 2.39 -2.15 2.64", "H 0.52 -2.12 4.57", "H 1.54 -0.83 6.69", "C 2.13 2.93 5.15", "C 1.16 3.21 4.16", "C 1.30 4.16 3.01", "C 0.01 2.45 4.48", "C 0.27 1.72 5.67", "C 1.58 2.03 6.09", "H 3.12 3.36 5.20", "H 0.35 4.27 2.48", "H 2.07 3.80 2.31", "H 1.62 5.15 3.35", "H -0.91 2.44 3.91", "H -0.42 1.05 6.16", "H 2.07 1.65 6.96", "C 0.01 0.08 2.78", "H -0.20 0.94 2.13", "H 0.25 -0.82 2.20", "H -0.93 -0.13 3.31", "C 4.16 2.10 2.85", "O 2.98 1.42 2.46", "H 4.05 3.18 2.76", "H 5.00 1.77 2.21", "H 4.45 1.86 3.88"], "nearest_atoms_of_the_slab": ["Ti 0.00 0.00 0.00", "Ti 2.69 1.33 0.07", "N 4.70 0.66 0.08", "N 0.67 2.02 0.11", "Ti 1.34 4.01 -0.03", "Ti 5.36 2.68 -0.05", "N -0.66 -2.01 0.10", "N 3.36 3.35 0.10", "N -0.67 4.68 0.11", "Ti 4.02 -1.34 -0.05", "N -2.01 0.67 0.10", "N 2.02 -0.68 0.12", "Ti 1.34 -2.68 -0.05", "N 3.35 -3.34 0.12", "N 6.02 -2.00 0.11", "Ti -1.34 2.68 -0.05", "N 2.01 6.02 0.12", "Ti 6.70 0.00 -0.05", "N 7.36 2.00 0.12", "Ti 4.02 5.35 -0.05", "Ti 0.01 6.69 -0.05", "N 6.02 4.68 0.12", "Ti -2.67 -1.33 -0.04", "Ti 5.35 -4.01 -0.04"]}}, "as_the_other_functionals_relaxed_it": {"rev-vdW-DF2": {"lattice_longer_by_percent": 0.1, "bond_from_its_O_to_Ti_ang": 2.48}, "vdW-DF2": {"lattice_longer_by_percent": 2.5, "binding": "Its H is near enough to the surface's Ti for a long or partial bond.", "distance_from_its_H_to_Ti_ang": 2.48}}, "orbital_levels_from_the_vacuum_eV": {"about": "An empty level within 1.2 eV of the vacuum is left out.", "r²SCAN+rVV10": {"free_adsorbate": {"highest_filled": -5.34}}}, "runs_below": "They are those on the slab with its adsorbate, and any that ran out of memory. The references' had like inputs, and are left out with their warnings. The first steps were stopped after six on purpose, which the DFT code can call a failure.", "run_times": ["relaxations with a learned potential, and not DFT (196 atoms): 47 s on one shared H100.", "search for poses with the learned potential PET-MAD-S 1.6.0 and D3, 2 runs (196 atoms): 2,536 to 3,387 s each on 16 vCPUs (AMD EPYC).", "r²SCAN+rVV10 first steps from several poses in the DFT code, 4 runs (196 atoms): 965 to 5,297 s each on 16 vCPUs (AMD EPYC, Intel Xeon).", "r²SCAN+rVV10 relaxation, 4 runs (196 atoms): 371 to 1,660 s each on 16 vCPUs (AMD EPYC).", "r²SCAN+rVV10 single point, 2 runs (196 atoms): 471 to 934 s each on 32 vCPUs (AMD EPYC).", "rev-vdW-DF2 relaxation (196 atoms): 1,109 s on 16 vCPUs (AMD EPYC).", "rev-vdW-DF2 single point (196 atoms): 129 s on 32 vCPUs (AMD EPYC).", "vdW-DF2 relaxation (196 atoms): 1,529 s on 16 vCPUs (AMD EPYC).", "vdW-DF2 single point (196 atoms): 193 s on 32 vCPUs (AMD EPYC)."]}